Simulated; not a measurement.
{"formula": "SrCrO4", "space_group": "I4_1/a", "property": "effective masses", "method": {"name": "r²SCAN without spin–orbit coupling or phonons, as the bare bands' conductivity masses, averaged over each edge's carriers at 300 K", "program": "The DFT code and BoltzTraP2 26.3.1"}, "notes": ["A carrier's mass is the harmonic mean over directions.", "The distance to the next band is the least at one k-point, among the states within 0.1 eV of the edge.", "Coordinates of k are in the reciprocal axes of the conventional cell.", "The remaining notes are on the crystal's structure and ground state.", "In a chromate or an alkali metal's vanadate, the gap in r²SCAN can be too wide, as four were by 15 to 23% in our tests."], "caution": "Some of these results are doubtful; see the notes after them.", "structure": {"origin_choice": 2, "cell": {"a": 5.189, "c": 12.326}, "sites": [["Sr", "4a", 0, 0.25, 0.125], ["Cr", "4b", 0, 0.25, 0.625], ["O", "16f", 0.1068, 0.01, 0.6994]], "relaxed_in": "r²SCAN", "starting_structure": "a calculated one from the Open Quantum Materials Database"}, "values": {"electron_mass_mₑ": 2.8, "electron_masses_by_direction_mₑ": {"in the ab plane": 2.3, "along c": 5.1}, "electron_density_of_states_mass_mₑ": 2.7, "effective_density_of_conduction_states_at_300_K_per_cm3": 1.1e+20, "conduction_bottom_at": "Γ", "distance_to_the_next_conduction_band_eV": 0.07, "hole_mass_mₑ": 4.1, "hole_masses_by_direction_mₑ": {"in the ab plane": 3.5, "along c": 6.0}, "hole_density_of_states_mass_mₑ": 8.7, "effective_density_of_valence_states_at_300_K_per_cm3": 6.5e+20, "valence_top_at": "near k = (0.22, 0.1, 0.01)", "distance_to_the_next_valence_band_eV": 0.0}, "ground_state": {"method": "r²SCAN", "program": "dft", "energy_above_hull_meV_per_atom": 14, "magnetic_order": "none"}, "notes_on_the_results": {"notes": ["The remaining notes are on the crystal's structure and ground state.", "The crystal lies 14 meV per atom above another structure of this formula, a measured one (COD 9014695) in space group P2_1/c."], "on_the_method": {"known_error": "We have no test on bands as narrow as its holes', whose masses depend strongly on the functional, and whose real carriers often hop as small polarons, while in our tests the electrons' masses of 12 semiconductors were 8% off HSE06's."}}, "run_times": {"this_property": ["r²SCAN single point with band energies, 2 runs (12 atoms, 75 k-points): 4 s (bands at 1 k-point) and 15 s (bands at 67 k-points) on 4 vCPUs.", "r²SCAN single point with band energies, 4 runs (12 atoms, 75 k-points): from 8 s (bands at 231 k-points) to 11 s (bands at 320 k-points) on 16 vCPUs (AMD EPYC), summing to 37 s.", "BoltzTraP2, band interpolation and Boltzmann transport (12 atoms, 9 bands, 540 irreducible k-points): 8 s on 4 vCPUs (Intel Xeon).", "Together these used 12 vCPU-minutes."]}}